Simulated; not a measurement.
{"material": "amorphous Sc₀.₈B₀.₂O₁.₅ on InGaAs₂", "family": "amorphous insulators on silicon, germanium and other cubic channels", "design": {"channel": "InGaAs2", "host": "Sc", "guest": "B", "share": 0.2, "nitrogen": 0}, "what": "one periodic stack of amorphous Sc₀.₈B₀.₂O₁.₅ and InGaAs₂(001), with two interfaces", "formula": "Ga24In24Sc48As40B12O102", "method": "A stack is periodic, with two abrupt interfaces on InGaAs₂(001), and has no native oxide, interlayer, hydrogen or fixed charge. Both of the channel's faces end in Ga and In. The insulator has just enough extra anions to take the electrons of the faces' cut bonds. The channel is an unstrained, ordered cell of eight atoms, and not a random alloy. The insulator was melted and quenched between the faces by the learned potential PET-MAD, with every mass set to 25 u, under restraints that keep the channel whole, its back bonds free of anions, the anions apart and the film unpolarised. Then r²SCAN relaxed it for up to about eight steps at one k-point, with the channel's inner planes held, and lined up the two sides by the potentials at their atoms. The insulator's edges are medians over 6 cells of the glass alone, which PET-MAD quenched and r²SCAN relaxed. They are from PBE0 with 1/ε∞ of exact exchange, in one snapshot of PET-MAD's zero-point and 300 K vibrations. The channel's edges are HSE06's at r²SCAN's lattice, with the valence edge raised as spin–orbit coupling raises r²SCAN's. The code is our DFT code, but for the channel's lattice and spin–orbit shift and the glass's ε∞, which are VASP's.", "check_against_measurements": {"summary": "This method failed its check, against internal photoemission from one group on 12 channels and photoemission from seven groups on silicon. Between channels, a change in the insulator's conduction edge over the channel's valence edge was 0.68 eV off (root mean square), where 0.5 was allowed and predicting no change gives 0.70. A change of insulator was 0.69 eV off for electrons, against 0.64, and 0.87 for holes, against 0.92. Without silica, both were about twice as far off as predicting no change. Against internal photoemission, the conduction edges of insulators other than silica lay 0.5 eV too low on silicon, on average, and 0.5 eV too high on germanium. Barriers for holes were 0.7 eV too high on average, and Al₂O₃'s and HfO₂'s on silicon 0.9 to 2.3 eV too high. Nine of the alloy channels weren't compared, SiGe among them. The channel's gap, which the barrier for electrons subtracts, is unchecked, as are the density, the permittivity and the bonds.", "properties": {}}, "caveats": ["The potential feels no long-range field, and it sets where the ions near the interface end up, and so the interface's dipole. Melting eight pairs again in r²SCAN moved their mean barriers by up to 0.7 eV, and the standard errors leave that out.", "A stack has a gap if r²SCAN gives it over 0.3 eV at its one k-point. The others are averaged in, and the mean is unsound if they are the majority.", "By our own rule, a cell is partly crystallised if its cations' strongest Bragg peak is over half a perfect crystal's. Glassy ones have 0.15 to 0.4 of it, and some lie between.", "The hybrid's gaps of these glasses can miss those of real films by about 2 eV either way. Silica's is 9.9 eV against a measured 8.9 (Afanas'ev and Stesmans, 2000)."], "this_stack": {"electron_barrier_ev": 2.848, "hole_barrier_ev": 3.06, "r2scan_gap_at_one_k_point_ev": 1.475}, "mean_of_all_stacks": {"electron_barrier_ev": 3.041, "hole_barrier_ev": 2.868, "percent_with_a_gap": 100.0}, "partly_crystallised": false, "strongest_bragg_peak_of_the_cations": 0.193, "mean_atom_of_the_channel_faces": {"bonds_to_insulator_anions": 2.25, "bonds_to_insulator_cations": 0.375, "bonds_along_the_face": 0.0, "share_with_under_four_bonds": 0.0}, "largest_force_left_ev_angstrom": 0.327, "quench_ps": 13.8, "structure_from_learned_potential": {"lattice_angstrom": [[11.782, 0.0, 0.0], [0.0, 11.782, 0.0], [0.0, 0.0, 31.541]], "sites_fractional": [["Ga", 0.9752, 0.9953, 0.4771], ["In", 0.247, 0.2689, 0.4655], ["Ga", 0.9703, 0.5041, 0.4507], ["In", 0.2625, 0.7521, 0.4687], ["Ga", 0.5343, 0.0417, 0.4728], ["In", 0.7636, 0.2699, 0.4743], ["Ga", 0.4658, 0.4765, 0.4738], ["In", 0.7742, 0.7684, 0.4667], ["As", 0.1087, 0.3779, 0.4154], ["As", 0.3883, 0.1317, 0.4242], ["As", 0.1148, 0.8815, 0.4288], ["As", 0.3852, 0.6214, 0.4206], ["As", 0.6062, 0.3728, 0.4263], ["As", 0.8857, 0.1312, 0.4255], ["As", 0.6122, 0.8802, 0.4269], ["As", 0.8779, 0.6469, 0.4101], ["Ga", 0.9976, 0.2449, 0.3728], ["In", 0.2529, 0.0019, 0.3767], ["Ga", 0.0106, 0.763, 0.3721], ["In", 0.252, 0.5037, 0.3722], ["Ga", 0.5005, 0.2522, 0.3751], ["In", 0.7496, 0.0015, 0.3769], ["Ga", 0.5016, 0.7501, 0.3754], ["In", 0.7392, 0.4952, 0.3756], ["As", 0.1151, 0.125, 0.3268], ["As", 0.385, 0.375, 0.3268], ["As", 0.1151, 0.625, 0.3268], ["As", 0.385, 0.875, 0.3268], ["As", 0.6151, 0.125, 0.3268], ["As", 0.885, 0.375, 0.3268], ["As", 0.6151, 0.625, 0.3268], ["As", 0.885, 0.875, 0.3268], ["Ga", 0.0, 0.0, 0.2801], ["In", 0.25, 0.25, 0.2801], ["Ga", 0.0, 0.5, 0.2801], ["In", 0.25, 0.75, 0.2801], ["Ga", 0.5, 0.0, 0.2801], ["In", 0.75, 0.25, 0.2801], ["Ga", 0.5, 0.5, 0.2801], ["In", 0.75, 0.75, 0.2801], ["As", 0.1151, 0.375, 0.2335], ["As", 0.385, 0.125, 0.2335], ["As", 0.1151, 0.875, 0.2335], ["As", 0.385, 0.625, 0.2335], ["As", 0.6151, 0.375, 0.2335], ["As", 0.885, 0.125, 0.2335], ["As", 0.6151, 0.875, 0.2335], ["As", 0.885, 0.625, 0.2335], ["Ga", 0.0, 0.25, 0.1868], ["In", 0.25, 0.0, 0.1868], ["Ga", 0.0, 0.75, 0.1868], ["In", 0.25, 0.5, 0.1868], ["Ga", 0.5, 0.25, 0.1868], ["In", 0.75, 0.0, 0.1868], ["Ga", 0.5, 0.75, 0.1868], ["In", 0.75, 0.5, 0.1868], ["As", 0.1151, 0.125, 0.1401], ["As", 0.385, 0.375, 0.1401], ["As", 0.1151, 0.625, 0.1401], ["As", 0.385, 0.875, 0.1401], ["As", 0.6151, 0.125, 0.1401], ["As", 0.885, 0.375, 0.1401], ["As", 0.6151, 0.625, 0.1401], ["As", 0.885, 0.875, 0.1401], ["Ga", 0.0011, 0.0008, 0.0951], ["In", 0.2506, 0.255, 0.0907], ["Ga", 0.0005, 0.5032, 0.0932], ["In", 0.2557, 0.7501, 0.0903], ["Ga", 0.4921, 0.0021, 0.0912], ["In", 0.7491, 0.2528, 0.0946], ["Ga", 0.5012, 0.5004, 0.089], ["In", 0.7494, 0.7489, 0.0934], ["As", 0.1254, 0.3977, 0.0441], ["As", 0.3828, 0.1296, 0.0401], ["As", 0.1184, 0.8881, 0.047], ["As", 0.3935, 0.6334, 0.0371], ["As", 0.6272, 0.3751, 0.0442], ["As", 0.8973, 0.1376, 0.0504], ["As", 0.6199, 0.879, 0.0455], ["As", 0.8799, 0.6211, 0.0465], ["Ga", 0.0009, 0.2745, 0.0028], ["In", 0.2164, 0.0361, 0.9938], ["Ga", 0.9896, 0.7625, 0.0078], ["In", 0.2301, 0.5448, 0.9889], ["Ga", 0.5283, 0.2398, 0.9974], ["In", 0.7478, 0.0274, 0.0084], ["Ga", 0.5562, 0.7322, 0.9946], ["In", 0.7773, 0.4782, 0.9931], ["O", 0.8166, 0.0206, 0.9468], ["Sc", 0.8493, 0.2683, 0.7826], ["O", 0.2018, 0.9617, 0.5463], ["O", 0.6599, 0.1264, 0.4932], ["B", 0.8918, 0.9331, 0.9404], ["Sc", 0.4508, 0.9942, 0.6556], ["O", 0.0745, 0.6594, 0.9744], ["O", 0.5368, 0.69, 0.6818], ["B", 0.0557, 0.3342, 0.7996], ["Sc", 0.639, 0.0915, 0.556], ["O", 0.7602, 0.6913, 0.5275], ["O", 0.0734, 0.0003, 0.8252], ["O", 0.7915, 0.5066, 0.9244], ["O", 0.3857, 0.2435, 0.7737], ["Sc", 0.4144, 0.0734, 0.7586], ["O", 0.7673, 0.9909, 0.5828], ["O", 0.6641, 0.2686, 0.7658], ["Sc", 0.1274, 0.4038, 0.6343], ["O", 0.0644, 0.1005, 0.8981], ["O", 0.9721, 0.8618, 0.5873], ["O", 0.6332, 0.1365, 0.9745], ["O", 0.6273, 0.891, 0.6599], ["Sc", 0.929, 0.4588, 0.694], ["Sc", 0.9308, 0.0599, 0.8514], ["Sc", 0.1407, 0.872, 0.6051], ["O", 0.8233, 0.2009, 0.8909], ["Sc", 0.7095, 0.0468, 0.6544], ["O", 0.7802, 0.4581, 0.6584], ["Sc", 0.6411, 0.5808, 0.7945], ["O", 0.3827, 0.8021, 0.515], ["O", 0.7552, 0.776, 0.9034], ["Sc", 0.7808, 0.3304, 0.5991], ["O", 0.0206, 0.2231, 0.8044], ["Sc", 0.6737, 0.591, 0.6709], ["Sc", 0.6247, 0.6134, 0.5609], ["O", 0.641, 0.6067, 0.9804], ["Sc", 0.4529, 0.5777, 0.7254], ["O", 0.1382, 0.35, 0.5183], ["O", 0.3655, 0.373, 0.499], ["O", 0.2405, 0.6833, 0.9371], ["O", 0.3408, 0.5853, 0.6734], ["O", 0.9975, 0.5675, 0.5043], ["O", 0.4505, 0.134, 0.6953], ["Sc", 0.2864, 0.6934, 0.8754], ["O", 0.5282, 0.9249, 0.7575], ["Sc", 0.8228, 0.8343, 0.5617], ["O", 0.6473, 0.252, 0.5775], ["O", 0.1598, 0.3722, 0.8123], ["O", 0.2898, 0.7751, 0.5918], ["O", 0.8617, 0.8855, 0.8276], ["O", 0.6445, 0.9509, 0.8976], ["O", 0.0621, 0.2971, 0.9098], ["O", 0.941, 0.9256, 0.9002], ["Sc", 0.3739, 0.922, 0.5597], ["O", 0.9787, 0.4108, 0.7836], ["O", 0.5784, 0.7862, 0.9371], ["B", 0.6592, 0.845, 0.9126], ["O", 0.8009, 0.3494, 0.8418], ["O", 0.566, 0.0779, 0.6177], ["Sc", 0.095, 0.0998, 0.762], ["B", 0.1668, 0.0641, 0.5308], ["O", 0.5066, 0.5757, 0.5169], ["O", 0.3408, 0.6616, 0.7684], ["O", 0.872, 0.8946, 0.5017], ["O", 0.0967, 0.0274, 0.6279], ["O", 0.9099, 0.2054, 0.6067], ["O", 0.8501, 0.3086, 0.5351], ["Sc", 0.1269, 0.5089, 0.5388], ["Sc", 0.8931, 0.963, 0.7218], ["O", 0.1556, 0.5735, 0.7547], ["O", 0.3243, 0.0333, 0.6181], ["B", 0.8002, 0.8162, 0.8002], ["O", 0.0608, 0.5425, 0.6628], ["O", 0.7611, 0.8723, 0.764], ["O", 0.3458, 0.356, 0.862], ["O", 0.2572, 0.4477, 0.9349], ["Sc", 0.1747, 0.4065, 0.8807], ["Sc", 0.6822, 0.107, 0.9145], ["O", 0.2671, 0.3276, 0.6635], ["O", 0.4706, 0.5988, 0.6006], ["O", 0.2332, 0.8372, 0.8484], ["Sc", 0.9129, 0.7652, 0.868], ["O", 0.5117, 0.3738, 0.6727], ["Sc", 0.4187, 0.815, 0.7888], ["Sc", 0.3856, 0.4617, 0.63], ["Sc", 0.123, 0.8529, 0.7993], ["Sc", 0.213, 0.1445, 0.6445], ["O", 0.2308, 0.9591, 0.938], ["O", 0.2491, 0.4719, 0.5871], ["O", 0.1828, 0.7633, 0.7444], ["O", 0.0183, 0.4889, 0.8718], ["O", 0.5342, 0.1021, 0.8028], ["O", 0.7156, 0.2301, 0.6584], ["O", 0.4972, 0.0143, 0.5299], ["B", 0.2296, 0.6602, 0.7565], ["O", 0.728, 0.4885, 0.5728], ["O", 0.7234, 0.0396, 0.7171], ["O", 0.2312, 0.559, 0.8432], ["Sc", 0.0792, 0.6803, 0.6976], ["B", 0.1262, 0.7042, 0.9384], ["Sc", 0.899, 0.2068, 0.6791], ["O", 0.9197, 0.6123, 0.7243], ["O", 0.8339, 0.4417, 0.4705], ["Sc", 0.674, 0.3488, 0.7087], ["Sc", 0.3838, 0.7305, 0.6461], ["O", 0.0604, 0.9418, 0.7449], ["O", 0.0464, 0.0826, 0.525], ["O", 0.7544, 0.7122, 0.7015], ["Sc", 0.6759, 0.0421, 0.7776], ["O", 0.2433, 0.1486, 0.5209], ["O", 0.8792, 0.0283, 0.6611], ["Sc", 0.6186, 0.8143, 0.7222], ["O", 0.1549, 0.2503, 0.5962], ["Sc", 0.3755, 0.3003, 0.7113], ["O", 0.6343, 0.5138, 0.7274], ["Sc", 0.4138, 0.4197, 0.9134], ["Sc", 0.8611, 0.4894, 0.5313], ["Sc", 0.5398, 0.2739, 0.809], ["O", 0.6112, 0.6221, 0.8576], ["O", 0.9108, 0.8606, 0.9732], ["O", 0.0716, 0.759, 0.9066], ["O", 0.6377, 0.236, 0.8664], ["O", 0.4419, 0.7336, 0.8466], ["Sc", 0.3348, 0.4362, 0.8039], ["O", 0.1563, 0.8035, 0.6629], ["Sc", 0.5422, 0.2438, 0.6282], ["B", 0.6025, 0.8271, 0.6233], ["O", 0.2319, 0.6227, 0.5137], ["B", 0.0744, 0.1881, 0.9249], ["O", 0.6781, 0.7517, 0.6052], ["O", 0.4469, 0.5908, 0.8985], ["O", 0.5513, 0.7012, 0.7669], ["B", 0.5007, 0.6477, 0.8663], ["O", 0.0936, 0.1735, 0.9689], ["O", 0.8402, 0.3287, 0.7224], ["O", 0.9484, 0.1291, 0.7331], ["Sc", 0.2176, 0.9145, 0.7095], ["O", 0.3007, 0.9437, 0.7712], ["O", 0.997, 0.4358, 0.5778], ["O", 0.9363, 0.7976, 0.7009], ["O", 0.0173, 0.3216, 0.6717], ["O", 0.0285, 0.7185, 0.821], ["B", 0.8677, 0.7089, 0.7103], ["O", 0.4193, 0.3139, 0.5948], ["O", 0.4957, 0.8487, 0.6073], ["O", 0.8104, 0.1114, 0.8086], ["Sc", 0.2885, 0.3068, 0.5562], ["Sc", 0.9071, 0.3888, 0.9024], ["O", 0.7841, 0.705, 0.8097], ["O", 0.9003, 0.3547, 0.9699], ["Sc", 0.0146, 0.2711, 0.556], ["Sc", 0.3646, 0.6569, 0.5496], ["O", 0.483, 0.3174, 0.9519], ["Sc", 0.6763, 0.6268, 0.9186], ["Sc", 0.1341, 0.9341, 0.892], ["O", 0.3615, 0.4444, 0.7411], ["O", 0.2094, 0.0967, 0.7103], ["Sc", 0.9415, 0.0344, 0.6026], ["B", 0.7509, 0.2626, 0.8639], ["O", 0.3741, 0.8679, 0.6873], ["Sc", 0.0669, 0.5524, 0.8131], ["O", 0.5156, 0.4564, 0.8061]]}, "structure_after_r2scan": {"lattice_angstrom": [[11.782, 0.0, 0.0], [0.0, 11.782, 0.0], [0.0, 0.0, 31.541]], "sites_fractional": [["Ga", 0.9713, 0.9882, 0.4764], ["In", 0.2442, 0.2615, 0.4645], ["Ga", 0.9694, 0.4983, 0.4491], ["In", 0.257, 0.743, 0.4681], ["Ga", 0.5331, 0.0363, 0.472], ["In", 0.7624, 0.2619, 0.4732], ["Ga", 0.4604, 0.4691, 0.473], ["In", 0.7723, 0.7612, 0.4648], ["As", 0.1086, 0.3735, 0.4149], ["As", 0.388, 0.1275, 0.4236], ["As", 0.111, 0.8757, 0.4289], ["As", 0.3855, 0.6185, 0.4201], ["As", 0.6027, 0.3666, 0.4264], ["As", 0.8866, 0.1264, 0.4246], ["As", 0.61, 0.8753, 0.4263], ["As", 0.877, 0.6419, 0.4088], ["Ga", 0.9962, 0.2432, 0.3723], ["In", 0.2501, 0.9985, 0.3774], ["Ga", 0.009, 0.7605, 0.3719], ["In", 0.2508, 0.5019, 0.3723], ["Ga", 0.4983, 0.2494, 0.3747], ["In", 0.7477, 0.9986, 0.377], ["Ga", 0.4998, 0.7483, 0.3749], ["In", 0.7353, 0.4904, 0.376], ["As", 0.1151, 0.125, 0.3268], ["As", 0.385, 0.375, 0.3268], ["As", 0.1151, 0.625, 0.3268], ["As", 0.385, 0.875, 0.3268], ["As", 0.6151, 0.125, 0.3268], ["As", 0.885, 0.375, 0.3268], ["As", 0.6151, 0.625, 0.3268], ["As", 0.885, 0.875, 0.3268], ["Ga", 0.0, 0.0, 0.2801], ["In", 0.25, 0.25, 0.2801], ["Ga", 0.0, 0.5, 0.2801], ["In", 0.25, 0.75, 0.2801], ["Ga", 0.5, 0.0, 0.2801], ["In", 0.75, 0.25, 0.2801], ["Ga", 0.5, 0.5, 0.2801], ["In", 0.75, 0.75, 0.2801], ["As", 0.1151, 0.375, 0.2335], ["As", 0.385, 0.125, 0.2335], ["As", 0.1151, 0.875, 0.2335], ["As", 0.385, 0.625, 0.2335], ["As", 0.6151, 0.375, 0.2335], ["As", 0.885, 0.125, 0.2335], ["As", 0.6151, 0.875, 0.2335], ["As", 0.885, 0.625, 0.2335], ["Ga", 0.0, 0.25, 0.1868], ["In", 0.25, 0.0, 0.1868], ["Ga", 0.0, 0.75, 0.1868], ["In", 0.25, 0.5, 0.1868], ["Ga", 0.5, 0.25, 0.1868], ["In", 0.75, 0.0, 0.1868], ["Ga", 0.5, 0.75, 0.1868], ["In", 0.75, 0.5, 0.1868], ["As", 0.1151, 0.125, 0.1401], ["As", 0.385, 0.375, 0.1401], ["As", 0.1151, 0.625, 0.1401], ["As", 0.385, 0.875, 0.1401], ["As", 0.6151, 0.125, 0.1401], ["As", 0.885, 0.375, 0.1401], ["As", 0.6151, 0.625, 0.1401], ["As", 0.885, 0.875, 0.1401], ["Ga", 0.0033, 0.9978, 0.095], ["In", 0.2536, 0.25, 0.0906], ["Ga", 0.0021, 0.4983, 0.0935], ["In", 0.2585, 0.7465, 0.0904], ["Ga", 0.4932, 0.9985, 0.091], ["In", 0.7522, 0.2493, 0.0944], ["Ga", 0.5034, 0.4968, 0.0894], ["In", 0.7509, 0.7461, 0.0934], ["As", 0.1233, 0.3871, 0.0443], ["As", 0.3805, 0.1205, 0.0395], ["As", 0.1169, 0.8796, 0.0473], ["As", 0.3954, 0.6258, 0.0382], ["As", 0.6254, 0.3668, 0.0441], ["As", 0.898, 0.1309, 0.0496], ["As", 0.6161, 0.8697, 0.0451], ["As", 0.876, 0.6087, 0.0474], ["Ga", 0.0007, 0.2642, 0.0009], ["In", 0.2121, 0.0256, 0.9932], ["Ga", 0.9901, 0.7467, 0.0105], ["In", 0.2319, 0.5318, 0.9918], ["Ga", 0.5292, 0.2271, 0.9975], ["In", 0.7473, 0.0164, 0.0098], ["Ga", 0.5559, 0.7199, 0.9939], ["In", 0.7749, 0.4661, 0.9922], ["O", 0.8096, 0.9933, 0.9479], ["Sc", 0.8475, 0.2337, 0.7786], ["O", 0.197, 0.9503, 0.5445], ["O", 0.6583, 0.1198, 0.4928], ["B", 0.887, 0.9076, 0.9418], ["Sc", 0.4436, 0.978, 0.6545], ["O", 0.0772, 0.6454, 0.9773], ["O", 0.528, 0.67, 0.681], ["B", 0.0569, 0.3184, 0.7984], ["Sc", 0.6369, 0.0805, 0.5553], ["O", 0.7594, 0.6803, 0.5244], ["O", 0.0624, 0.978, 0.8239], ["O", 0.7797, 0.4863, 0.9227], ["O", 0.3829, 0.2243, 0.7758], ["Sc", 0.407, 0.0491, 0.7593], ["O", 0.7651, 0.9815, 0.5822], ["O", 0.671, 0.2384, 0.7637], ["Sc", 0.1205, 0.3857, 0.6334], ["O", 0.0566, 0.0798, 0.8974], ["O", 0.9666, 0.8511, 0.5849], ["O", 0.6312, 0.1207, 0.9745], ["O", 0.6179, 0.8704, 0.6573], ["Sc", 0.9752, 0.4308, 0.7142], ["Sc", 0.9181, 0.0246, 0.8521], ["Sc", 0.1348, 0.8595, 0.602], ["O", 0.8228, 0.1581, 0.8893], ["Sc", 0.705, 0.0259, 0.6532], ["O", 0.7439, 0.4239, 0.6538], ["Sc", 0.6372, 0.561, 0.7925], ["O", 0.3787, 0.7944, 0.5137], ["O", 0.7527, 0.7481, 0.903], ["Sc", 0.7771, 0.3258, 0.5987], ["O", 0.0241, 0.2079, 0.8], ["Sc", 0.6624, 0.563, 0.6718], ["Sc", 0.6238, 0.6045, 0.5584], ["O", 0.6386, 0.593, 0.9805], ["Sc", 0.4403, 0.5582, 0.7245], ["O", 0.1353, 0.3368, 0.5174], ["O", 0.3618, 0.3644, 0.4984], ["O", 0.246, 0.6712, 0.9415], ["O", 0.3337, 0.5658, 0.6717], ["O", 0.9983, 0.556, 0.5033], ["O", 0.4416, 0.1097, 0.6977], ["Sc", 0.2773, 0.681, 0.878], ["O", 0.518, 0.9003, 0.7571], ["Sc", 0.8174, 0.8242, 0.5594], ["O", 0.6469, 0.2396, 0.5781], ["O", 0.1569, 0.3585, 0.8134], ["O", 0.2833, 0.7614, 0.5905], ["O", 0.851, 0.8513, 0.83], ["O", 0.648, 0.9262, 0.8936], ["O", 0.0536, 0.2786, 0.9066], ["O", 0.9372, 0.8986, 0.9017], ["Sc", 0.3706, 0.9143, 0.5582], ["O", 0.9823, 0.3964, 0.7804], ["O", 0.5766, 0.7712, 0.9363], ["B", 0.6601, 0.8221, 0.911], ["O", 0.8089, 0.3114, 0.8413], ["O", 0.561, 0.0622, 0.6168], ["Sc", 0.0833, 0.0798, 0.7597], ["B", 0.1636, 0.0533, 0.5292], ["O", 0.5048, 0.5685, 0.5153], ["O", 0.3257, 0.6463, 0.764], ["O", 0.866, 0.8886, 0.5], ["O", 0.092, 0.0127, 0.6264], ["O", 0.9084, 0.1977, 0.6073], ["O", 0.8487, 0.2995, 0.5336], ["Sc", 0.1264, 0.4954, 0.5383], ["Sc", 0.8836, 0.9418, 0.7202], ["O", 0.1413, 0.5511, 0.7525], ["O", 0.3205, 0.024, 0.6166], ["B", 0.7932, 0.784, 0.8009], ["O", 0.0613, 0.5181, 0.6663], ["O", 0.7529, 0.843, 0.7657], ["O", 0.3315, 0.3364, 0.8662], ["O", 0.25, 0.4335, 0.9374], ["Sc", 0.1701, 0.3941, 0.8822], ["Sc", 0.6777, 0.0798, 0.9149], ["O", 0.2661, 0.3072, 0.6622], ["O", 0.4653, 0.5855, 0.5995], ["O", 0.2295, 0.8238, 0.8488], ["Sc", 0.915, 0.738, 0.8709], ["O", 0.5046, 0.3511, 0.673], ["Sc", 0.4116, 0.7888, 0.7878], ["Sc", 0.3814, 0.4443, 0.6282], ["Sc", 0.1233, 0.8367, 0.7982], ["Sc", 0.2063, 0.1307, 0.6438], ["O", 0.2278, 0.9432, 0.9382], ["O", 0.2443, 0.4526, 0.5872], ["O", 0.1648, 0.742, 0.7407], ["O", 0.0054, 0.4769, 0.8711], ["O", 0.5306, 0.0769, 0.8018], ["O", 0.7104, 0.2011, 0.6616], ["O", 0.4949, 0.0051, 0.5286], ["B", 0.2143, 0.6396, 0.7526], ["O", 0.7285, 0.4807, 0.5703], ["O", 0.7121, 0.9976, 0.716], ["O", 0.2181, 0.5475, 0.8482], ["Sc", 0.064, 0.6691, 0.6932], ["B", 0.1311, 0.689, 0.9417], ["Sc", 0.8956, 0.1957, 0.6772], ["O", 0.9112, 0.5905, 0.722], ["O", 0.8342, 0.4322, 0.4682], ["Sc", 0.674, 0.3288, 0.7063], ["Sc", 0.3784, 0.7114, 0.6441], ["O", 0.05, 0.9225, 0.7431], ["O", 0.0435, 0.0744, 0.524], ["O", 0.7421, 0.6857, 0.702], ["Sc", 0.6696, 0.0081, 0.7774], ["O", 0.2418, 0.1357, 0.5189], ["O", 0.8755, 0.0155, 0.6608], ["Sc", 0.611, 0.7946, 0.7198], ["O", 0.1501, 0.2343, 0.5948], ["Sc", 0.3732, 0.2793, 0.7099], ["O", 0.6225, 0.4903, 0.7282], ["Sc", 0.4061, 0.4043, 0.9152], ["Sc", 0.8604, 0.4794, 0.5292], ["Sc", 0.5531, 0.2463, 0.8083], ["O", 0.6018, 0.6004, 0.8547], ["O", 0.9088, 0.8375, 0.9746], ["O", 0.0789, 0.7375, 0.9077], ["O", 0.6414, 0.2059, 0.8655], ["O", 0.4301, 0.7076, 0.8456], ["Sc", 0.3412, 0.3824, 0.8028], ["O", 0.1424, 0.7905, 0.66], ["Sc", 0.5401, 0.2281, 0.6271], ["B", 0.5944, 0.8152, 0.6191], ["O", 0.2313, 0.6101, 0.5128], ["B", 0.0669, 0.1706, 0.9228], ["O", 0.6714, 0.7468, 0.5989], ["O", 0.4487, 0.5721, 0.9005], ["O", 0.5409, 0.6783, 0.7661], ["B", 0.4927, 0.6249, 0.8653], ["O", 0.0897, 0.1608, 0.9669], ["O", 0.8425, 0.32, 0.7207], ["O", 0.9307, 0.1125, 0.7332], ["Sc", 0.2075, 0.895, 0.7074], ["O", 0.2898, 0.9171, 0.7702], ["O", 0.9972, 0.4231, 0.5777], ["O", 0.9195, 0.7771, 0.698], ["O", 0.0307, 0.2959, 0.6776], ["O", 0.0275, 0.7038, 0.8218], ["B", 0.8556, 0.6853, 0.7092], ["O", 0.4171, 0.2978, 0.5933], ["O", 0.4866, 0.8355, 0.6042], ["O", 0.808, 0.0794, 0.8066], ["Sc", 0.2856, 0.2907, 0.5552], ["Sc", 0.8999, 0.3735, 0.9006], ["O", 0.7784, 0.6706, 0.8073], ["O", 0.8992, 0.3439, 0.9685], ["Sc", 0.0109, 0.2587, 0.5543], ["Sc", 0.3635, 0.6491, 0.5479], ["O", 0.4855, 0.3061, 0.9521], ["Sc", 0.662, 0.6041, 0.9175], ["Sc", 0.1315, 0.9181, 0.8922], ["O", 0.3537, 0.4224, 0.7411], ["O", 0.1999, 0.0766, 0.7102], ["Sc", 0.9366, 0.0233, 0.602], ["B", 0.7562, 0.2257, 0.863], ["O", 0.3633, 0.8507, 0.6843], ["Sc", 0.0687, 0.5397, 0.8152], ["O", 0.5143, 0.4186, 0.8075]]}, "definitions": "The barrier for holes is the channel's valence edge less the insulator's, and that for electrons is the insulator's conduction edge less the channel's. By our own rule, the glass's valence edge passes over one filled level for every 20 anions, which in oxides usually puts it 0.2 to 0.7 eV under the highest, and with nitrogen can put it further. Its conduction edge passes over up to as many empty levels that are spread over fewer than ten atoms.", "run_times": ["r²SCAN and HSE06 on the channel's crystal in our DFT code (8 atoms): 279 s on 16 vCPUs (AMD EPYC).", "melt, quench and vibrations of the glass with PET-MAD, 6 runs (110 atoms): 2,205 to 3,128 s each on 4 vCPUs (AMD EPYC).", "r²SCAN relaxation of the glass in our DFT code, 6 runs (110 atoms): 104 to 653 s each on 16 vCPUs (AMD EPYC, Intel Xeon).", "levels of the glass in our DFT code, once with HSE06 and twice with dielectric-dependent PBE0, 6 runs (110 atoms): 317 to 787 s each on 16 vCPUs (AMD EPYC, Intel Xeon).", "melt and quench of the insulator on the channel with PET-MAD, 10 runs (250 atoms): 962 to 1,588 s each on 16 vCPUs (AMD EPYC).", "r²SCAN relaxation of the stack in our DFT code, 10 runs (250 atoms): 298 to 960 s each on 16 vCPUs (AMD EPYC, Intel Xeon)."]}